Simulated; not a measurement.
{"title": "Ligand exchange on a hydrogen-ended face, on Ge(100)-(2×1), with one H on each dimer atom: Sn(NMe₂)₄ binds at Ge–H and loses NMe₂ as HNMe₂", "sort": "ligand exchange on a hydrogen-ended face", "process": "Steps of this sort occur in a precursor's half-cycle of atomic layer deposition. These molecules and this surface are one of many combinations that were calculated for comparison, and need not be a working process.", "equation": "Ge–H* + Sn(NMe₂)₄ → Ge–Sn(NMe₂)₃* + HNMe₂", "notation": "A star marks what is bound to the surface. NMe₂ is dimethylamido.", "surface": "Ge(100)-(2×1), with one H on each dimer atom", "molecules": ["Sn(NMe₂)₄, tetrakis(dimethylamido)tin (TDMASn)", "HNMe₂, dimethylamine"], "series": [{"series": "on several surfaces: Sn(NMe₂)₄ binds at X–H and loses NMe₂ as HNMe₂", "what_changes": "the surface", "here": "Ge(100)-(2×1), with one H on each dimer atom"}, {"series": "on Ge(100)-(2×1), with one H on each dimer atom: M(NMe₂)₄ binds at Ge–H and loses NMe₂ as HNMe₂", "what_changes": "the central atom M", "here": "Sn"}], "method": {"slab": "The slab was cut from the bulk crystal, with 7 atomic layers and an H-capped back. The lowest 2 layers and their H are held. The cell has r²SCAN+rVV10's own lattice constants. For this record DFT relaxed all but the 32 held atoms of the slab's 80 (Ge₅₆H₂₄), in a periodic cell of 11.31 by 11.31 Å at 90° (1.28 nm²) that is 30 Å high.", "dft": "Plane-wave PAW DFT in our DFT code, with a cutoff of 510 eV (around which the plane waves fade out), a 2×2 mesh of k-points shifted from Γ by 0.5 and 0.5 of a step, Gaussian smearing of 0.01 eV and a dipole correction. Each gas is one molecule in a box, at the same cutoff. Structures were converged on r²SCAN+rVV10's own forces, to 0.03 eV/Å unless a doubt says otherwise, by our optimiser, in which a learned potential only chooses the next point. Each energy is then a single point with a search for lower electronic states, magnetic ones included. The values in HSE06-D3(BJ), rev-vdW-DF2 and RPBE are such single points on r²SCAN+rVV10's structures, and not those methods' own minima or saddles. RPBE has no dispersion term, so can put a state that dispersion binds, as it does a large adsorbed molecule, far too high.", "search": "Paths were searched with the potential PET-MAD (PET-MAD-S 1.6, learned from r²SCAN without spin), with D3(BJ) added. From 2 choices of reacting atoms it relaxed 288 poses with the bonds half made, tried to climb from 33 of them to saddles, and drove the bonds from 20 other starts, and found 19 paths, repeats included. A second learned potential made 174 further searches for saddles and relaxed 200 poses of the adsorbed gas. 6 of the lowest paths were then tried in DFT. The record gives one that runs downhill from the gas if there is one, and otherwise the lowest, preferring those without side reactions. Each saddle has a negative curvature in DFT, and was followed down on both sides. A lower path, or another reaction altogether, may exist. Any barrier between the gas and the path's start wasn't searched for in DFT.", "clusters": "A value “on a cluster” is the slab's in HSE06-D3(BJ), plus the named method's less HSE06-D3(BJ)'s on C8H34Ge4N4Sn, which is cut from each structure around the reacting atoms, with H on its 8 cut bonds. A gas is its own cluster. Those runs are our DFT code's, all-electron and scalar-relativistic, with the functionals in x2c-TZVPPall with added diffuse functions, and with no counterpoise correction. Whatever the cluster leaves out, such as most of a molecule's binding by dispersion, stays the hybrid's. As a test of the cut, the change from r²SCAN+rVV10 to HSE06-D3(BJ) in the barrier differs by 0.01 eV between cluster and slab, or 3% of that value.", "zero_point_terms": "They are harmonic, from the vibrations of 19 atoms at and around the reacting bonds, with all the others held. Each is for r²SCAN+rVV10's own states, and needn't suit a method whose value is between others. None is given for a value whose free molecule isn't wholly among those atoms.", "warnings": "The optimiser's points go through the program's interface for dynamics, which can warn of a trajectory's energy whenever the search jumps to an unrelated structure. A real change of electronic state at a given structure shows against its single point, and is then listed as a doubt."}, "known_errors": ["This sort of step hasn't been checked against measurements. Where 17 of our saddles' energies from the gas were set against experiments, mostly for small molecules on silicon and metals, r²SCAN+rVV10 was off by 0.38 eV on average (70% of their mean size), and too low in 16. On the same structures the error was 0.30 eV (55%) in rev-vdW-DF2, 0.28 eV (51%) in RPBE.", "In 97 random steps of this kind, searched with one potential, a second search with twice the tries found a path more than 0.1 eV lower, or one with no barrier, in 16, where barriers averaged 0.9 eV. Three slower ones hadn't ended, and neither search can find a mechanism that wasn't among its routes.", "On our structures, mostly of non-metals, VASP's single points repeated 133 of r²SCAN+rVV10's barriers to 0.008 eV on average (1% of their mean size), and 159 reaction energies to 0.012 eV (1%). A finer k-mesh moved such values by under 0.01 eV on average (under 1%), and by 0.17 eV at most.", "Energies are electronic ones, extrapolated to no smearing, with no zero-point, thermal or entropy terms and no spin–orbit coupling. They hold for this slab and coverage, and the slab's size wasn't varied for this case."], "reacting_bonds": {"site_and_mechanism": "at a GeH bonded to three Ge, with that group's own hydrogen", "bonds_to_form": ["H74–N83", "Sn81–Ge50"], "bonds_to_break": ["Ge50–H74"], "bonds_free_to_break_or_stay": ["Sn81–N83"]}, "outcome": "Two saddles were found on the path. The path's largest rise is from the path's end to the products apart.", "values": [{"quantity": "barrier", "definition": "The energy of saddle 1 less that of the path's start. It's the path's largest rise from a minimum to a later saddle.", "eV": {"r²SCAN+rVV10": 0.18, "HSE06-D3(BJ)": 0.23, "rev-vdW-DF2": 0.12, "RPBE": 0.27, "ωB97M-V on a cluster": 0.41}, "agreement": "The slab's 3 methods with dispersion span 0.11 eV, or 61% of r²SCAN+rVV10's value.", "zero_point_term_to_add_eV": {"r²SCAN+rVV10": -0.03}}, {"quantity": "saddle's energy from the gas", "definition": "The energy of saddle 1 less that of the reactants apart. It's negative where the saddle lies below the gas's level.", "eV": {"r²SCAN+rVV10": -0.54, "HSE06-D3(BJ)": -0.65, "rev-vdW-DF2": -0.49, "RPBE": 0.95, "ωB97M-V on a cluster": -0.43}, "agreement": "The slab's 3 methods with dispersion agree on the sign, and span 0.16 eV, or 30% of r²SCAN+rVV10's value. RPBE, without dispersion, has the opposite sign to r²SCAN+rVV10."}, {"quantity": "reverse barrier", "definition": "The energy of saddle 1 less that of the path's end. It's the largest such rise on the way back from the path's end.", "eV": {"r²SCAN+rVV10": 1.13, "HSE06-D3(BJ)": 1.23, "rev-vdW-DF2": 1.08, "RPBE": 0.7, "ωB97M-V on a cluster": 1.34}, "agreement": "The slab's 3 methods with dispersion span 0.15 eV, or 13% of r²SCAN+rVV10's value.", "zero_point_term_to_add_eV": {"r²SCAN+rVV10": -0.2}}, {"quantity": "largest rise", "definition": "Each method's own largest rise from one state to a later one, between the reactants and the products, among the states that it calculated. In r²SCAN+rVV10 it's from the path's end to the products apart.", "eV": {"r²SCAN+rVV10": 0.3, "HSE06-D3(BJ)": 0.23, "rev-vdW-DF2": 0.21, "RPBE": 0.95, "ωB97M-V on a cluster": 0.41}, "agreement": "The slab's 3 methods with dispersion span 0.09 eV, or 30% of r²SCAN+rVV10's value.", "zero_point_term_to_add_eV": {"r²SCAN+rVV10": -0.08}}, {"quantity": "adsorption energy", "definition": "The energy of the path's start less that of the reactants apart. It's negative where the gas binds, before it reacts. Only places near the reacting sites were searched.", "eV": {"r²SCAN+rVV10": -0.72, "HSE06-D3(BJ)": -0.88, "rev-vdW-DF2": -0.61, "RPBE": 0.68, "ωB97M-V on a cluster": -0.84}, "agreement": "The slab's 3 methods with dispersion agree on the sign, and span 0.27 eV, or 38% of r²SCAN+rVV10's value. RPBE, without dispersion, has the opposite sign to r²SCAN+rVV10."}, {"quantity": "reaction energy", "definition": "The energy of the products apart less that of the reactants apart. It's negative where the step releases energy. The surface after was relaxed from this path's end, and may not be in its lowest form.", "eV": {"r²SCAN+rVV10": -1.37, "HSE06-D3(BJ)": -1.65, "rev-vdW-DF2": -1.36, "RPBE": -0.54, "ωB97M-V on a cluster": -1.47}, "agreement": "The slab's 3 methods with dispersion agree on the sign, and span 0.29 eV, or 21% of r²SCAN+rVV10's value. RPBE, without dispersion, has the same sign as r²SCAN+rVV10."}, {"quantity": "reaction energy before anything leaves", "definition": "The energy of the path's end less that of the reactants apart.", "eV": {"r²SCAN+rVV10": -1.67, "HSE06-D3(BJ)": -1.87, "rev-vdW-DF2": -1.56, "RPBE": 0.25, "ωB97M-V on a cluster": -1.77}, "agreement": "The slab's 3 methods with dispersion agree on the sign, and span 0.31 eV, or 19% of r²SCAN+rVV10's value. RPBE, without dispersion, has the opposite sign to r²SCAN+rVV10."}, {"quantity": "desorption energy of what leaves", "definition": "The energy of the products apart less that of the path's end. It includes the surface's relaxation afterwards, and no barrier to it was searched for.", "eV": {"r²SCAN+rVV10": 0.3, "HSE06-D3(BJ)": 0.22, "rev-vdW-DF2": 0.21, "RPBE": -0.79, "ωB97M-V on a cluster": 0.3}, "agreement": "The slab's 3 methods with dispersion agree on the sign, and span 0.09 eV, or 30% of r²SCAN+rVV10's value. RPBE, without dispersion, has the opposite sign to r²SCAN+rVV10.", "zero_point_term_to_add_eV": {"r²SCAN+rVV10": -0.08}}], "rate_constants": {"about": "log₁₀ of rates in s⁻¹ over one saddle at one site, by harmonic transition-state theory. Each takes its method's energies, and r²SCAN+rVV10's quantum vibrations of the atoms that the zero-point terms cover, with those under 50 cm⁻¹ raised to that. The spread is that of the methods with dispersion. It isn't the whole error, since tunnelling, other paths, anharmonic motion and the other atoms' entropy are left out. None is given where a barrier is too low for the theory, or from a molecule that the method binds by under 3kT. They haven't been checked against measurements, and aren't rates of growth or etching.", "tables": [{"of": "From the path's start over saddle 1. The molecule can desorb instead, so this doesn't rank gases by how readily they react. Another stretch of the step rises by more than this barrier, so the whole step can be slower.", "rates": [{"celsius": 100, "log10_per_second": {"r²SCAN+rVV10": 10.5, "HSE06-D3(BJ)": 9.8, "rev-vdW-DF2": 11.3, "RPBE": null, "ωB97M-V on a cluster": 7.4}, "spread_in_decades": 3.9}, {"celsius": 200, "log10_per_second": {"r²SCAN+rVV10": 11.0, "HSE06-D3(BJ)": 10.4, "rev-vdW-DF2": 11.6, "RPBE": null, "ωB97M-V on a cluster": 8.5}, "spread_in_decades": 3.1}, {"celsius": 300, "log10_per_second": {"r²SCAN+rVV10": 11.2, "HSE06-D3(BJ)": 10.8, "rev-vdW-DF2": 11.7, "RPBE": null, "ωB97M-V on a cluster": 9.2}, "spread_in_decades": 2.5}, {"celsius": 400, "log10_per_second": {"r²SCAN+rVV10": 11.4, "HSE06-D3(BJ)": 11.0, "rev-vdW-DF2": 11.9, "RPBE": null, "ωB97M-V on a cluster": 9.7}, "spread_in_decades": 2.2}]}, {"of": "Backwards from the path's end over saddle 1. The molecule can desorb instead, so this doesn't rank gases by how readily they react.", "rates": [{"celsius": 100, "log10_per_second": {"r²SCAN+rVV10": -0.1, "HSE06-D3(BJ)": -1.4, "rev-vdW-DF2": 0.7, "RPBE": null, "ωB97M-V on a cluster": -2.9}, "spread_in_decades": 3.6}, {"celsius": 200, "log10_per_second": {"r²SCAN+rVV10": 2.6, "HSE06-D3(BJ)": 1.6, "rev-vdW-DF2": 3.2, "RPBE": null, "ωB97M-V on a cluster": 0.4}, "spread_in_decades": 2.8}, {"celsius": 300, "log10_per_second": {"r²SCAN+rVV10": 4.4, "HSE06-D3(BJ)": null, "rev-vdW-DF2": null, "RPBE": null, "ωB97M-V on a cluster": 2.6}}, {"celsius": 400, "log10_per_second": {"r²SCAN+rVV10": 5.6, "HSE06-D3(BJ)": null, "rev-vdW-DF2": null, "RPBE": null, "ωB97M-V on a cluster": 4.1}}]}]}, "notes": ["Where two minima follow each other on the path, the saddle between them wasn't located. They can differ in conformation or in bonding.", "A separate search over sites and conformers found no product of this equation alone that lies more than 0.05 eV below this path's."], "states": {"about": "All of these are r²SCAN+rVV10's, unless a key names another method. An atom's number is its place in the cell, and a bonded neighbour is any atom within about 1.3 times the sum of the covalent radii, which at a saddle can be a mere contact. Energies count from the surface before the step, with any arriving gas far away. An imaginary wavenumber is from DFT's curvature along a direction that the optimiser's model gave, so its size is a lower limit. Stiff vibrations are the harmonic ones above 1300 cm⁻¹, of the atoms around the reacting bonds alone. Bader's charges are left out where their basins were doubtful, and on a slab with covalent bonds between like atoms, where their signs can mislead. Löwdin's are on another scale, and are too positive by the electrons that their orbitals miss, as their mean shows. A slab's gap and edges are those of the whole thin slab at its k-points, surface states and underside included, so they aren't the material's own. Those points omit Γ, so they can overstate even the slab's gap, and serve only to compare states. Where a molecule has no bound empty level, its LUMO is a state of its box. The dipole is the whole cell's, and is positive where its positive end is on top.", "in_order": [{"state": "the surface before the step", "is": "a minimum", "lengths_Å": {"Ge50–H74": 1.54}, "stiff_vibrations_per_cm": [2048, 2056], "bonded_neighbours_Å": {"Ge50": "H74 1.54, Ge42 2.45, Ge47 2.45, Ge53 2.50", "H74": "Ge50 1.54"}, "loewdin_charges_e": {"Ge50": 0.1, "H74": -0.02, "mean of all atoms": 0.03}, "gap_eV": {"r²SCAN+rVV10": 1.39, "HSE06-D3(BJ)": 1.79}, "band_edges_from_the_vacuum_eV": {"r²SCAN+rVV10": {"highest_filled": -4.93, "lowest_empty": -3.54}, "HSE06-D3(BJ)": {"highest_filled": -5.11, "lowest_empty": -3.32}}, "dipole_e_Å": -0.01}, {"state": "the arriving gas", "is": "a molecule of SnC₈H₂₄N₄", "lengths_Å": {"Sn81–N83": 2.03}, "bonded_neighbours_Å": {"Sn81": "N101 2.03, N83 2.03, N110 2.03, N92 2.03", "N83": "C82 1.45, C84 1.45, Sn81 2.03"}, "loewdin_charges_e": {"Sn81": 1.45, "N83": -0.48, "mean of all atoms": 0.04}, "homo_lumo_gap_eV": {"r²SCAN+rVV10": 3.89, "HSE06-D3(BJ)": 4.82}}, {"state": "the path's start", "is": "a minimum", "energy_eV": -0.72, "lengths_Å": {"H74–N83": 2.34, "Sn81–Ge50": 4.96, "Ge50–H74": 1.54, "Sn81–N83": 2.03}, "bonded_neighbours_Å": {"Ge50": "H74 1.54, Ge42 2.45, Ge47 2.45, Ge53 2.49", "H74": "Ge50 1.54", "Sn81": "N110 2.03, N92 2.03, N83 2.03, N101 2.03", "N83": "C82 1.45, C84 1.45, Sn81 2.03"}, "loewdin_charges_e": {"Ge50": 0.07, "H74": -0.02, "Sn81": 1.45, "N83": -0.47, "mean of all atoms": 0.03}, "gap_eV": {"r²SCAN+rVV10": 1.38, "HSE06-D3(BJ)": 1.78}, "dipole_e_Å": 0.16}, {"state": "saddle 1", "is": "a saddle", "energy_eV": -0.54, "lengths_Å": {"H74–N83": 1.46, "Sn81–Ge50": 4.59, "Ge50–H74": 1.74, "Sn81–N83": 2.1}, "angles_deg": {"Ge50–H74–N83": 166, "Sn81–N83–H74": 112, "H74–Ge50–Sn81": 17, "N83–Sn81–Ge50": 37}, "imaginary_wavenumber_per_cm": 670, "bonded_neighbours_Å": {"Ge50": "H74 1.74, Ge47 2.47, Ge42 2.47, Ge53 2.51", "H74": "Ge50 1.74", "Sn81": "N101 2.01, N110 2.02, N92 2.02, N83 2.10", "N83": "C82 1.47, C84 1.47, Sn81 2.10"}, "loewdin_charges_e": {"Ge50": -0.11, "H74": 0.1, "Sn81": 1.44, "N83": -0.39, "mean of all atoms": 0.03}, "gap_eV": {"r²SCAN+rVV10": 1.37, "HSE06-D3(BJ)": 1.76}, "dipole_e_Å": 0.7}, {"state": "intermediate 1", "is": "a minimum", "energy_eV": -0.78, "lengths_Å": {"H74–N83": 1.07, "Sn81–Ge50": 4.55, "Ge50–H74": 2.2, "Sn81–N83": 2.19}, "bonded_neighbours_Å": {"Ge50": "Ge47 2.48, Ge42 2.48, Ge53 2.54", "H74": "N83 1.07", "Sn81": "N101 2.00, N110 2.03, N92 2.03, N83 2.19", "N83": "H74 1.07, C82 1.48, C84 1.48, Sn81 2.19"}, "loewdin_charges_e": {"Ge50": -0.29, "H74": 0.25, "Sn81": 1.41, "N83": -0.32, "mean of all atoms": 0.03}, "gap_eV": {"r²SCAN+rVV10": 1.35, "HSE06-D3(BJ)": 1.74}, "dipole_e_Å": 1.25}, {"state": "saddle 2", "is": "a saddle", "energy_eV": -0.67, "lengths_Å": {"H74–N83": 1.04, "Sn81–Ge50": 3.83, "Ge50–H74": 2.29, "Sn81–N83": 2.23}, "angles_deg": {"Ge50–H74–N83": 158, "Sn81–N83–H74": 101, "H74–Ge50–Sn81": 42, "N83–Sn81–Ge50": 59}, "imaginary_wavenumber_per_cm": 27, "bonded_neighbours_Å": {"Ge50": "Ge47 2.48, Ge42 2.48, Ge53 2.57", "H74": "N83 1.04", "Sn81": "N101 2.02, N110 2.05, N92 2.05, N83 2.23", "N83": "H74 1.04, C82 1.47, C84 1.47, Sn81 2.23"}, "loewdin_charges_e": {"Ge50": -0.29, "H74": 0.29, "Sn81": 1.35, "N83": -0.3, "mean of all atoms": 0.03}, "gap_eV": {"r²SCAN+rVV10": 1.35, "HSE06-D3(BJ)": 1.75}, "dipole_e_Å": 0.94}, {"state": "intermediate 2", "is": "a minimum", "energy_eV": -1.67, "lengths_Å": {"H74–N83": 1.02, "Sn81–Ge50": 2.67, "Ge50–H74": 3.34, "Sn81–N83": 2.75}, "bonded_neighbours_Å": {"Ge50": "Ge42 2.48, Ge47 2.48, Ge53 2.51, Sn81 2.67", "H74": "N83 1.02", "Sn81": "N101 2.02, N110 2.07, N92 2.09, Ge50 2.67", "N83": "H74 1.02, C84 1.47, C82 1.47"}, "loewdin_charges_e": {"Ge50": -0.1, "H74": 0.28, "Sn81": 1.19, "N83": -0.34, "mean of all atoms": 0.03}, "gap_eV": {"r²SCAN+rVV10": 1.04, "HSE06-D3(BJ)": 1.77}, "dipole_e_Å": 0.15}, {"state": "the path's end", "is": "a minimum", "energy_eV": -1.67, "lengths_Å": {"H74–N83": 1.02, "Sn81–Ge50": 2.67, "Ge50–H74": 3.33, "Sn81–N83": 2.74}, "bonded_neighbours_Å": {"Ge50": "Ge47 2.48, Ge42 2.48, Ge53 2.51, Sn81 2.67", "H74": "N83 1.02", "Sn81": "N101 2.02, N92 2.06, N110 2.09, Ge50 2.67", "N83": "H74 1.02, C82 1.47, C84 1.47"}, "loewdin_charges_e": {"Ge50": -0.1, "H74": 0.28, "Sn81": 1.19, "N83": -0.34, "mean of all atoms": 0.03}, "gap_eV": {"r²SCAN+rVV10": 1.03, "HSE06-D3(BJ)": 1.77}, "dipole_e_Å": 0.15}, {"state": "the surface after the step", "is": "a minimum", "lengths_Å": {"Sn81–Ge50": 2.62}, "stiff_vibrations_per_cm": [2053], "bonded_neighbours_Å": {"Ge50": "Ge47 2.45, Ge42 2.45, Ge53 2.51, Sn81 2.62", "Sn81": "N101 2.03, N110 2.05, N92 2.05, Ge50 2.62"}, "loewdin_charges_e": {"Ge50": -0.11, "Sn81": 1.16, "mean of all atoms": 0.03}, "gap_eV": {"r²SCAN+rVV10": 1.26, "HSE06-D3(BJ)": 1.78}, "band_edges_from_the_vacuum_eV": {"r²SCAN+rVV10": {"highest_filled": -4.74, "lowest_empty": -3.47}, "HSE06-D3(BJ)": {"highest_filled": -5.08, "lowest_empty": -3.3}}, "dipole_e_Å": 0.05}, {"state": "the leaving gas", "is": "a molecule of C₂H₇N", "lengths_Å": {"H74–N83": 1.01}, "bonded_neighbours_Å": {"H74": "N83 1.01", "N83": "H74 1.01, C82 1.45, C84 1.45"}, "loewdin_charges_e": {"H74": 0.31, "N83": -0.41, "mean of all atoms": 0.04}, "homo_lumo_gap_eV": {"r²SCAN+rVV10": 5.15, "HSE06-D3(BJ)": 5.61}}]}, "structures": {"about": "Positions in Å of the reacting groups and the atoms that hold them, with the vacuum along +z. The slab is periodic in its plane, so two bonded atoms may be printed a cell apart. The minima and saddles are r²SCAN+rVV10's.", "the path's start": "Ge42 7.16 6.99 14.01; Ge47 9.98 9.81 14.01; Ge50 9.02 7.95 15.27; Ge53 10.79 6.18 15.25; H74 8.65 8.32 16.72; Sn81 7.21 9.76 19.53; C82 8.32 6.95 19.17; N83 8.61 8.36 19.07; C84 10.02 8.65 19.17; H85 8.77 6.49 20.06; H86 8.72 6.40 18.30; H87 7.24 6.77 19.20; H88 10.20 9.73 19.20; H89 10.57 8.25 18.30; H90 10.47 8.21 20.07; C91 7.34 12.74 19.12; N92 8.01 11.49 18.83; C93 8.67 11.50 17.55; H94 6.81 12.68 20.07; H95 6.61 13.02 18.34; H96 8.07 13.55 19.19; H97 9.46 12.26 17.53; H98 9.14 10.53 17.34; H99 7.99 11.72 16.71; C100 6.09 9.18 22.24; N101 6.77 10.20 21.46; C102 7.79 10.88 22.24; H103 5.55 9.64 23.08; H104 5.36 8.65 21.63; H105 6.78 8.43 22.67; H106 7.33 11.42 23.08; H107 8.33 11.60 21.63; H108 8.54 10.19 22.67; C109 5.47 8.30 17.55; N110 5.48 8.96 18.83; C111 4.23 9.63 19.12; H112 6.44 7.83 17.34; H113 5.25 8.98 16.71; H114 4.71 7.51 17.53; H115 4.29 10.16 20.07; H116 3.42 8.90 19.19; H117 3.95 10.36 18.34", "saddle 1": "Ge42 7.20 7.02 14.03; Ge47 9.95 9.77 14.03; Ge50 8.99 7.98 15.43; Ge53 10.76 6.21 15.24; H74 8.69 8.28 17.12; Sn81 7.30 9.67 19.35; C82 8.38 6.88 18.88; N83 8.68 8.28 18.58; C84 10.09 8.59 18.88; H85 8.65 6.62 19.91; H86 8.95 6.23 18.20; H87 7.32 6.68 18.73; H88 10.29 9.65 18.74; H89 10.74 8.02 18.20; H90 10.35 8.32 19.91; C91 7.49 12.66 19.23; N92 8.12 11.43 18.79; C93 8.64 11.53 17.44; H94 7.06 12.53 20.23; H95 6.68 12.99 18.55; H96 8.23 13.46 19.27; H97 9.44 12.28 17.41; H98 9.06 10.58 17.10; H99 7.88 11.84 16.71; C100 6.50 8.76 22.12; N101 7.18 9.79 21.36; C102 8.21 10.46 22.12; H103 5.96 9.19 22.97; H104 5.77 8.23 21.49; H105 7.20 8.01 22.52; H106 7.78 11.00 22.97; H107 8.74 11.19 21.49; H108 8.96 9.77 22.52; C109 5.44 8.33 17.43; N110 5.54 8.84 18.79; C111 4.31 9.48 19.23; H112 6.39 7.91 17.10; H113 5.13 9.09 16.70; H114 4.69 7.53 17.40; H115 4.43 9.90 20.23; H116 3.51 8.74 19.26; H117 3.98 10.28 18.55", "saddle 2": "Ge42 7.21 7.03 14.03; Ge47 9.94 9.76 14.03; Ge50 8.88 8.09 15.52; Ge53 10.69 6.28 15.28; H74 9.37 7.61 17.71; Sn81 7.75 9.23 19.00; C82 8.87 6.37 19.28; N83 9.31 7.67 18.74; C84 10.61 8.11 19.28; H85 8.67 6.47 20.35; H86 9.65 5.62 19.12; H87 7.96 6.06 18.77; H88 10.92 9.02 18.76; H89 11.36 7.33 19.12; H90 10.51 8.31 20.34; C91 7.68 12.15 19.31; N92 8.50 11.11 18.70; C93 8.88 11.48 17.35; H94 7.33 11.84 20.30; H95 6.81 12.42 18.70; H96 8.29 13.05 19.43; H97 9.56 12.34 17.39; H98 9.41 10.66 16.86; H99 8.02 11.76 16.72; C100 6.98 8.29 21.82; N101 7.82 9.16 21.02; C102 8.69 9.99 21.82; H103 6.32 8.86 22.48; H104 6.36 7.67 21.18; H105 7.58 7.63 22.46; H106 8.12 10.66 22.49; H107 9.31 10.62 21.18; H108 9.35 9.39 22.46; C109 5.49 8.09 17.35; N110 5.87 8.47 18.70; C111 4.83 9.30 19.31; H112 6.31 7.57 16.86; H113 5.22 8.95 16.72; H114 4.63 7.42 17.39; H115 5.14 9.65 20.30; H116 3.93 8.69 19.44; H117 4.56 10.17 18.70", "the path's end": "Ge42 7.19 6.99 14.06; Ge47 9.96 9.79 14.04; Ge50 9.04 7.94 15.40; Ge53 10.79 6.15 15.24; H74 11.39 9.17 17.41; Sn81 8.45 8.31 17.98; C82 11.87 7.75 18.77; N83 11.10 8.93 18.35; C84 11.41 10.06 19.23; H85 11.58 7.48 19.78; H86 12.95 7.94 18.74; H87 11.64 6.90 18.12; H88 10.90 10.96 18.89; H89 12.49 10.25 19.27; H90 11.06 9.83 20.23; C91 7.08 10.34 19.63; N92 8.29 10.18 18.85; C93 8.50 11.31 17.96; H94 6.94 9.49 20.30; H95 6.17 10.44 19.02; H96 7.16 11.24 20.24; H97 8.69 12.22 18.54; H98 9.36 11.14 17.31; H99 7.63 11.52 17.31; C100 8.75 5.49 19.07; N101 8.91 6.90 19.36; C102 9.16 7.20 20.74; H103 7.96 5.03 19.68; H104 8.47 5.34 18.02; H105 9.68 4.93 19.26; H106 8.32 6.90 21.39; H107 9.32 8.27 20.88; H108 10.05 6.68 21.12; C109 5.60 8.41 16.87; N110 6.45 7.73 17.80; C111 5.70 7.18 18.90; H112 6.19 8.93 16.10; H113 4.96 9.18 17.35; H114 4.92 7.72 16.35; H115 6.37 6.73 19.63; H116 5.00 6.40 18.55; H117 5.09 7.94 19.42"}, "run_times": ["search for the step's paths with the learned potential PET-MAD and D3(BJ) (117 atoms): 5,462 s on 16 vCPUs (AMD EPYC).", "first guesses at the step's saddles with the learned potential PET-MAD and D3(BJ) (117 atoms): 344 s on 16 vCPUs (Intel Xeon).", "searches for saddles and their ends with a learned potential, and not DFT, 3 runs (117 atoms): 29 to 191 s each on one shared H100.", "turning groups about their bonds, with no energies: 3 s on 4 vCPUs (AMD EPYC).", "relaxations with a learned potential, and not DFT, 2 runs (107 to 117 atoms): 27 to 28 s each on one shared H100.", "checks of the proposed structures with the learned potential PET-MAD and D3(BJ), 2 runs (117 atoms): 75 to 261 s each on 8 vCPUs (AMD EPYC).", "r²SCAN+rVV10 relaxation in our DFT code, with the learned potential PET-MAD choosing the steps, 10 runs (80 to 117 atoms): 62 to 720 s each on 16 vCPUs (AMD EPYC, Intel Xeon).", "r²SCAN+rVV10 single point in our DFT code, with a search for lower electronic states, 16 runs (80 to 117 atoms): 113 to 664 s each on 16 vCPUs (AMD EPYC, AMD EPYC 9755, Intel Xeon).", "r²SCAN+rVV10 relaxation of a molecule in our DFT code, with the learned potential PET-MAD choosing the steps (37 atoms): 61 s on 16 vCPUs (Intel Xeon).", "r²SCAN+rVV10 single point of a molecule in our DFT code, with a search for lower electronic states (37 atoms): 39 s on 16 vCPUs (AMD EPYC).", "r²SCAN+rVV10 search for saddles and their ends in our DFT code, with the learned potential PET-MAD choosing the steps (117 atoms): 4,835 s on 16 vCPUs (AMD EPYC).", "search for the lowest product with the learned potential PET-MAD and D3(BJ) (117 atoms): 446 s on 16 vCPUs (Intel Xeon).", "r²SCAN+rVV10 relaxation of a molecule in our DFT code, with the learned potential PET-MAD choosing the steps, 2 runs (10 atoms): 21 to 72 s each on 8 vCPUs (AMD EPYC, Intel Xeon).", "r²SCAN+rVV10 single point of a molecule in our DFT code, with a search for lower electronic states, 2 runs (10 atoms): 21 to 63 s each on 8 vCPUs (AMD EPYC, Intel Xeon).", "rev-vdW-DF2 single point of a molecule in our DFT code, with a search for lower electronic states (37 atoms): 21 s on 16 vCPUs (AMD EPYC).", "RPBE single point of a molecule in our DFT code, with a search for lower electronic states (37 atoms): 19 s on 16 vCPUs (AMD EPYC).", "HSE06-D3(BJ) single point of a molecule in our DFT code, with a search for lower electronic states (37 atoms): 11 s on one H200.", "rev-vdW-DF2 single point of a molecule in our DFT code, with a search for lower electronic states (10 atoms): 17 s on 8 vCPUs (AMD EPYC).", "RPBE single point of a molecule in our DFT code, with a search for lower electronic states (10 atoms): 8 s on 8 vCPUs (AMD EPYC).", "HSE06-D3(BJ) single point of a molecule in our DFT code, with a search for lower electronic states (10 atoms): 21 s on 8 vCPUs (AMD EPYC).", "rev-vdW-DF2 single point in our DFT code, with a search for lower electronic states (80 atoms): 116 s on 16 vCPUs (Intel Xeon).", "RPBE single point in our DFT code, with a search for lower electronic states (80 atoms): 105 s on 16 vCPUs (AMD EPYC).", "HSE06-D3(BJ) single point in our DFT code, with a search for lower electronic states (80 atoms): 20 s on one H200.", "rev-vdW-DF2 single points on 7 structures in our DFT code, with a search for lower electronic states (117 atoms): 888 s on 16 vCPUs (AMD EPYC).", "RPBE single points on 7 structures in our DFT code, with a search for lower electronic states (117 atoms): 795 s on 16 vCPUs (AMD EPYC).", "HSE06-D3(BJ) single points on 7 structures in our DFT code, with a search for lower electronic states (117 atoms): 180 s on one H100.", "r²SCAN+rVV10 force constants by finite differences in our DFT code, 9 runs (37 to 117 atoms): 702 to 5,533 s each on 16 vCPUs (AMD EPYC, Intel Xeon).", "r²SCAN+rVV10 force constants by finite differences in our DFT code (10 atoms): 163 s on 8 vCPUs (AMD EPYC).", "single points of a molecule or a capped cluster in HSE06-D3(BJ), ωB97M-V, r²SCAN+rVV10, in a triple-zeta basis, in our DFT code, 3 runs (10 to 37 atoms): 9 to 55 s each on 8 vCPUs (AMD EPYC, Intel Xeon).", "single points of a molecule or a capped cluster in HSE06-D3(BJ), ωB97M-V, r²SCAN+rVV10, in a triple-zeta basis, in our DFT code, 7 runs (41 to 51 atoms): 68 to 227 s each on 16 vCPUs (AMD EPYC, Intel Xeon, Intel Xeon 6975P-C)."]}